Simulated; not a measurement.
{"formula": "GeSi64", "space_group": "P-43m", "property": "orbital make-up of the electronic states", "method": {"name": "r²SCAN, with Löwdin's projections of the states", "program": "our DFT code", "known_error": "In our tests on 61 crystals, our DFT code and VASP agreed within 0.05 eV on a centre and 1 point on a share nine times in ten, but another choice of orbitals often changes a share by 10 to 60% of itself, and typically moves a centre by 0.1 eV, or by 0.3 for an early metal's d and 0.7 for a metal's p."}, "notes": ["Our DFT code projects the states on free atoms' orbitals, made orthogonal by Löwdin's method, and our own script averages over energy, so counts and shares are approximate.", "A shell's centre is the mean energy of the middle 80% of its filled states, over all its element's atoms, and its marks are the means around their 10% and 90% points. Its count includes its share of the bonds, so a formally empty shell has one too.", "Energies are from the Fermi level, and states are counted down to −17 eV. A shell may have gaps between its marks, so its centre is a mean and needn't be a level. Weight in a distant band can pull a mark far out, and the centre too.", "Densities of states are of both spins, and are converged to about 5%, except beside narrow peaks and in dips. Those at the Fermi level are averaged over about 0.1 eV, so beside a steep edge they take in its tail."], "structure": {"cell": {"a": 10.92}, "sites": [["Ge", "1a", 0, 0, 0], ["Si", "4e", 0.1324, 0.1324, 0.1324], ["Si", "4e", 0.2563, 0.2563, 0.2563], ["Si", "4e", 0.6249, 0.6249, 0.6249], ["Si", "4e", 0.7496, 0.7496, 0.7496], ["Si", "6f", 0.2546, 0, 0], ["Si", "6g", 0.2504, 0.5, 0.5], ["Si", "12h", 0.2504, 0.5, 0], ["Si", "12i", 0.1264, 0.1264, 0.6239], ["Si", "12i", 0.3765, 0.3765, 0.1245]], "relaxed_in": "r²SCAN", "starting_structure": "a calculated one from the Open Quantum Materials Database"}, "values": {"filled_shells": {"Ge 4s": {"electrons_per_atom": 1.6, "centre_eV": -8.44, "lower_mark_eV": -14.1, "upper_mark_eV": -1.8}, "Ge 4p": {"electrons_per_atom": 2.2, "centre_eV": -7.43, "lower_mark_eV": -11.9, "upper_mark_eV": -2.4}, "Si 3p": {"electrons_per_atom": 2.8, "centre_eV": -4.7, "lower_mark_eV": -9.6, "upper_mark_eV": -2.3}}, "states_at_the_fermi_level_per_eV_per_atom": 0.25, "mean_states_per_eV_per_atom_in_ranges_from_the_fermi_level": {"−1.5 to 0 eV": 0.044, "−0.3 to 0 eV": 0.1, "0 to 0.3 eV": 0.28, "0 to 1.5 eV": 0.41}, "shares_at_the_fermi_level_percent": {"Si 3p": 50, "Ge 4p": 10, "the rest": 40}, "states_at_the_fermi_level_per_eV_per_atom_of_its_element": {"Ge 4s": 0.026, "Ge 4p": 1.58, "Si 3p": 0.13}}, "ground_state": {"method": "r²SCAN", "program": "our DFT code", "energy_above_hull_meV_per_atom": 70, "magnetic_order": "none"}, "notes_on_the_results": {"notes": ["Within 1.5 eV of the Fermi level the density of states, per eV and atom and averaged over about 0.1 eV, is highest (0.67) at the upper end of that range. Unaveraged, it is under 0.002, as in a gap or a very light band, from about −1.10 to −0.30 eV.", "The rest of the states lies in shells that aren't named, such as most elements' outer s, or in no orbital, as between the atoms. At the Fermi level it is so large that the named shells are a poor description.", "The remaining notes are on the crystal's structure and ground state.", "The ground state's Fermi level lies about 0.3 eV above a gap of about 0.8 eV, with 2 electrons between them for every 65 atoms."]}, "run_times": {"this_property": ["Our DFT code, r²SCAN single point with density of states (65 atoms, 4×4×4 k-mesh, 6×6×6 k-mesh for the density of states): 2.8 min on 16 vCPUs (AMD EPYC)."]}}